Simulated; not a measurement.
{"material": "amorphous Ta₀.₉Ca₀.₁O₂.₃₅ on SiGe₃", "family": "amorphous insulators on silicon, germanium and other cubic channels", "design": {"channel": "SiGe3", "host": "Ta", "guest": "Ca", "share": 0.1, "nitrogen": 0}, "what": "one periodic stack of amorphous Ta₀.₉Ca₀.₁O₂.₃₅ and SiGe₃(001), with two interfaces", "formula": "Ca4Ta32Ge64O100Si24", "method": "A stack is periodic, with two abrupt interfaces on SiGe₃(001), and has no native oxide, interlayer, hydrogen or fixed charge. The insulator has just enough extra anions to take the electrons of the faces' cut bonds. The channel is an unstrained, ordered cell of eight atoms, and not a random alloy. The insulator was melted and quenched between the faces by the learned potential PET-MAD, with every mass set to 25 u, under restraints that keep the channel whole, its back bonds free of anions, the anions apart and the film unpolarised. Then r²SCAN relaxed it for up to about eight steps at one k-point, with the channel's inner planes held, and lined up the two sides by the potentials at their atoms. The insulator's edges are medians over 6 cells of the glass alone, which PET-MAD quenched and r²SCAN relaxed. They are from PBE0 with 1/ε∞ of exact exchange, in one snapshot of PET-MAD's zero-point and 300 K vibrations. The channel's edges are HSE06's at r²SCAN's lattice, with the valence edge raised as spin–orbit coupling raises r²SCAN's. The code is our DFT code, but for the channel's lattice and spin–orbit shift and the glass's ε∞, which are VASP's.", "check_against_measurements": {"summary": "This method failed its check, against internal photoemission from one group on 12 channels and photoemission from seven groups on silicon. Between channels, a change in the insulator's conduction edge over the channel's valence edge was 0.68 eV off (root mean square), where 0.5 was allowed and predicting no change gives 0.70. A change of insulator was 0.69 eV off for electrons, against 0.64, and 0.87 for holes, against 0.92. Without silica, both were about twice as far off as predicting no change. Against internal photoemission, the conduction edges of insulators other than silica lay 0.5 eV too low on silicon, on average, and 0.5 eV too high on germanium. Barriers for holes were 0.7 eV too high on average, and Al₂O₃'s and HfO₂'s on silicon 0.9 to 2.3 eV too high. Nine of the alloy channels weren't compared, SiGe among them. The channel's gap, which the barrier for electrons subtracts, is unchecked, as are the density, the permittivity and the bonds.", "properties": {}}, "caveats": ["The potential feels no long-range field, and it sets where the ions near the interface end up, and so the interface's dipole. Melting eight pairs again in r²SCAN moved their mean barriers by up to 0.7 eV, and the standard errors leave that out.", "A stack has a gap if r²SCAN gives it over 0.3 eV at its one k-point. The others are averaged in, and the mean is unsound if they are the majority.", "By our own rule, a cell is partly crystallised if its cations' strongest Bragg peak is over half a perfect crystal's. Glassy ones have 0.15 to 0.4 of it, and some lie between.", "The hybrid's gaps of these glasses can miss those of real films by about 2 eV either way. Silica's is 9.9 eV against a measured 8.9 (Afanas'ev and Stesmans, 2000)."], "this_stack": {"electron_barrier_ev": 1.421, "hole_barrier_ev": 3.489, "r2scan_gap_at_one_k_point_ev": 1.264}, "mean_of_all_stacks": {"electron_barrier_ev": 1.217, "hole_barrier_ev": 3.693, "percent_with_a_gap": 100.0}, "partly_crystallised": false, "strongest_bragg_peak_of_the_cations": 0.248, "mean_atom_of_the_channel_faces": {"bonds_to_insulator_anions": 2.125, "bonds_to_insulator_cations": 0.0, "bonds_along_the_face": 0.0, "share_with_under_four_bonds": 0.0}, "largest_force_left_ev_angstrom": 0.188, "quench_ps": 14.1, "structure_from_learned_potential": {"lattice_angstrom": [[11.229, 0.0, 0.0], [0.0, 11.229, 0.0], [0.0, 0.0, 31.732]], "sites_fractional": [["Ge", 0.0309, 0.0274, 0.4384], ["Ge", 0.2296, 0.2427, 0.4438], ["Ge", 0.9619, 0.4748, 0.4474], ["Ge", 0.2604, 0.77, 0.4438], ["Ge", 0.4943, 0.9855, 0.4425], ["Ge", 0.7506, 0.2632, 0.4434], ["Ge", 0.5189, 0.5256, 0.4381], ["Ge", 0.7212, 0.7355, 0.4346], ["Ge", 0.375, 0.1298, 0.4008], ["Ge", 0.3674, 0.6295, 0.3979], ["Ge", 0.8699, 0.1256, 0.3992], ["Ge", 0.8744, 0.6201, 0.3983], ["Si", 0.117, 0.3826, 0.4012], ["Si", 0.1381, 0.8856, 0.3963], ["Si", 0.6276, 0.3809, 0.3967], ["Si", 0.6221, 0.8818, 0.3931], ["Si", 0.2565, 0.0059, 0.3537], ["Si", 0.245, 0.4988, 0.3562], ["Si", 0.7518, 0.0013, 0.3538], ["Si", 0.7502, 0.5005, 0.3534], ["Ge", 0.9997, 0.2531, 0.3557], ["Ge", 0.0046, 0.7541, 0.3566], ["Ge", 0.5014, 0.2531, 0.3556], ["Ge", 0.4973, 0.7506, 0.3532], ["Ge", 0.1264, 0.1236, 0.3096], ["Ge", 0.3736, 0.3764, 0.3096], ["Ge", 0.1264, 0.6236, 0.3096], ["Ge", 0.3736, 0.8764, 0.3096], ["Ge", 0.6264, 0.1236, 0.3096], ["Ge", 0.8736, 0.3764, 0.3096], ["Ge", 0.6264, 0.6236, 0.3096], ["Ge", 0.8736, 0.8764, 0.3096], ["Ge", 0.0014, 0.9986, 0.2644], ["Ge", 0.2486, 0.2514, 0.2644], ["Ge", 0.0014, 0.4986, 0.2644], ["Ge", 0.2486, 0.7514, 0.2644], ["Ge", 0.5014, 0.9986, 0.2644], ["Ge", 0.7486, 0.2514, 0.2644], ["Ge", 0.5014, 0.4986, 0.2644], ["Ge", 0.7486, 0.7514, 0.2644], ["Ge", 0.3736, 0.1236, 0.2202], ["Ge", 0.3736, 0.6236, 0.2202], ["Ge", 0.8736, 0.1236, 0.2202], ["Ge", 0.8736, 0.6236, 0.2202], ["Si", 0.1264, 0.3764, 0.2202], ["Si", 0.1264, 0.8764, 0.2202], ["Si", 0.6264, 0.3764, 0.2202], ["Si", 0.6264, 0.8764, 0.2202], ["Si", 0.2486, 0.9986, 0.1769], ["Si", 0.2486, 0.4986, 0.1769], ["Si", 0.7486, 0.9986, 0.1769], ["Si", 0.7486, 0.4986, 0.1769], ["Ge", 0.0014, 0.2514, 0.1769], ["Ge", 0.0014, 0.7514, 0.1769], ["Ge", 0.5014, 0.2514, 0.1769], ["Ge", 0.5014, 0.7514, 0.1769], ["Ge", 0.1264, 0.1236, 0.1327], ["Ge", 0.3736, 0.3764, 0.1327], ["Ge", 0.1264, 0.6236, 0.1327], ["Ge", 0.3736, 0.8764, 0.1327], ["Ge", 0.6264, 0.1236, 0.1327], ["Ge", 0.8736, 0.3764, 0.1327], ["Ge", 0.6264, 0.6236, 0.1327], ["Ge", 0.8736, 0.8764, 0.1327], ["Ge", 0.0067, 0.9959, 0.0834], ["Ge", 0.251, 0.2506, 0.0873], ["Ge", 0.0014, 0.5026, 0.0893], ["Ge", 0.2495, 0.7521, 0.0847], ["Ge", 0.4966, 0.0019, 0.0895], ["Ge", 0.753, 0.2486, 0.0886], ["Ge", 0.4991, 0.5018, 0.0858], ["Ge", 0.7479, 0.7527, 0.0863], ["Ge", 0.3494, 0.0988, 0.0444], ["Ge", 0.367, 0.62, 0.0384], ["Ge", 0.8724, 0.1213, 0.0414], ["Ge", 0.8747, 0.6219, 0.0444], ["Si", 0.1301, 0.3867, 0.0461], ["Si", 0.1384, 0.8797, 0.0356], ["Si", 0.6306, 0.3748, 0.0465], ["Si", 0.6211, 0.8819, 0.0453], ["Si", 0.2481, 0.9369, 0.9717], ["Si", 0.2194, 0.5153, 0.9945], ["Si", 0.7136, 0.0266, 0.0025], ["Si", 0.7729, 0.4764, 0.0043], ["Ge", 0.9837, 0.283, 0.0054], ["Ge", 0.019, 0.7286, 0.9994], ["Ge", 0.5078, 0.2216, 0.015], ["Ge", 0.4791, 0.7775, 0.0006], ["Ta", 0.7564, 0.0244, 0.9], ["Ta", 0.4734, 0.6043, 0.605], ["O", 0.1445, 0.9621, 0.7464], ["O", 0.2666, 0.9142, 0.573], ["O", 0.1925, 0.5062, 0.5227], ["O", 0.7101, 0.9877, 0.735], ["Ta", 0.0686, 0.0278, 0.7973], ["Ta", 0.748, 0.6776, 0.8381], ["O", 0.4911, 0.3777, 0.7276], ["Ta", 0.2787, 0.8673, 0.8591], ["Ta", 0.4018, 0.589, 0.8381], ["O", 0.7268, 0.4751, 0.8907], ["Ta", 0.8132, 0.8732, 0.7521], ["Ca", 0.9191, 0.6441, 0.5865], ["O", 0.2626, 0.8757, 0.6733], ["O", 0.6283, 0.9627, 0.5734], ["O", 0.5445, 0.3194, 0.6385], ["O", 0.6727, 0.2078, 0.4874], ["O", 0.615, 0.5603, 0.7196], ["O", 0.6184, 0.3477, 0.819], ["O", 0.8459, 0.4573, 0.5838], ["O", 0.2632, 0.207, 0.7137], ["O", 0.0413, 0.1425, 0.6709], ["Ta", 0.6633, 0.8286, 0.6089], ["Ta", 0.098, 0.8596, 0.6988], ["O", 0.7149, 0.158, 0.6695], ["O", 0.4641, 0.5371, 0.7836], ["O", 0.8608, 0.3605, 0.4632], ["Ta", 0.4536, 0.1296, 0.8733], ["O", 0.4767, 0.9296, 0.7167], ["O", 0.3645, 0.9886, 0.887], ["Ta", 0.0258, 0.2903, 0.8143], ["O", 0.945, 0.9093, 0.7888], ["O", 0.9357, 0.9054, 0.7073], ["O", 0.2624, 0.2156, 0.6232], ["O", 0.757, 0.8144, 0.4821], ["O", 0.7337, 0.7294, 0.8957], ["O", 0.3666, 0.4523, 0.8663], ["O", 0.3869, 0.3588, 0.5735], ["Ta", 0.3996, 0.373, 0.9226], ["O", 0.5473, 0.7339, 0.9525], ["Ta", 0.8639, 0.882, 0.5186], ["O", 0.7838, 0.1856, 0.8966], ["O", 0.2906, 0.3023, 0.4906], ["O", 0.3934, 0.8714, 0.4577], ["O", 0.3796, 0.587, 0.5581], ["Ta", 0.621, 0.2816, 0.6946], ["Ca", 0.8902, 0.035, 0.6527], ["O", 0.5503, 0.7391, 0.5748], ["O", 0.8748, 0.9261, 0.8767], ["O", 0.8033, 0.0378, 0.5306], ["O", 0.1129, 0.7618, 0.865], ["Ca", 0.3586, 0.076, 0.7562], ["O", 0.41, 0.5169, 0.6567], ["O", 0.4344, 0.1444, 0.8187], ["O", 0.5444, 0.2716, 0.8922], ["Ta", 0.0271, 0.8752, 0.903], ["O", 0.725, 0.9245, 0.656], ["O", 0.129, 0.6913, 0.5784], ["O", 0.8695, 0.3817, 0.986], ["O", 0.467, 0.4713, 0.487], ["O", 0.9075, 0.5429, 0.7001], ["O", 0.718, 0.5612, 0.9683], ["O", 0.1532, 0.1782, 0.7941], ["O", 0.1906, 0.8688, 0.93], ["Ta", 0.4286, 0.2191, 0.6093], ["O", 0.5614, 0.7012, 0.6535], ["O", 0.547, 0.1548, 0.7231], ["O", 0.9772, 0.7535, 0.5262], ["O", 0.7582, 0.9757, 0.9563], ["Ta", 0.5958, 0.0203, 0.6831], ["O", 0.1196, 0.6638, 0.4495], ["O", 0.2691, 0.4485, 0.9524], ["O", 0.9115, 0.6535, 0.8451], ["Ta", 0.6274, 0.6168, 0.9219], ["O", 0.8621, 0.3329, 0.8351], ["O", 0.2445, 0.5063, 0.729], ["O", 0.7275, 0.4255, 0.6612], ["O", 0.6042, 0.0279, 0.8782], ["O", 0.4059, 0.6943, 0.721], ["Ta", 0.7206, 0.33, 0.8658], ["O", 0.101, 0.4044, 0.6759], ["Ta", 0.6208, 0.4517, 0.771], ["Ta", 0.0645, 0.5094, 0.7227], ["Ta", 0.2022, 0.8125, 0.609], ["Ta", 0.076, 0.6119, 0.8281], ["O", 0.6169, 0.127, 0.9892], ["Ta", 0.3426, 0.4348, 0.5246], ["Ta", 0.1396, 0.1662, 0.9193], ["O", 0.3121, 0.2228, 0.8993], ["O", 0.5041, 0.5009, 0.9299], ["O", 0.9691, 0.7868, 0.9483], ["O", 0.4766, 0.1092, 0.6502], ["O", 0.127, 0.1338, 0.4623], ["O", 0.2404, 0.0766, 0.9601], ["O", 0.7313, 0.5546, 0.7958], ["O", 0.2525, 0.7545, 0.5011], ["O", 0.7329, 0.8093, 0.8041], ["O", 0.5177, 0.9067, 0.64], ["Ta", 0.1656, 0.2457, 0.6715], ["O", 0.9408, 0.1388, 0.8028], ["O", 0.2466, 0.6208, 0.8166], ["Ta", 0.4251, 0.8075, 0.6776], ["O", 0.7765, 0.7324, 0.7229], ["O", 0.7171, 0.3447, 0.7393], ["O", 0.1232, 0.9787, 0.8522], ["O", 0.3149, 0.9041, 0.8064], ["O", 0.1007, 0.6983, 0.7019], ["O", 0.074, 0.4522, 0.8398], ["Ta", 0.6446, 0.1058, 0.5362], ["Ta", 0.7116, 0.3881, 0.6017], ["O", 0.483, 0.1436, 0.5609], ["O", 0.445, 0.292, 0.9708], ["O", 0.3817, 0.8898, 0.9803], ["O", 0.7001, 0.2362, 0.5745], ["O", 0.079, 0.2354, 0.87], ["O", 0.5498, 0.0061, 0.4948], ["O", 0.6187, 0.6353, 0.4579], ["O", 0.0334, 0.3813, 0.7605], ["O", 0.0672, 0.2646, 0.9573], ["O", 0.1209, 0.6144, 0.981], ["O", 0.9799, 0.5396, 0.4971], ["O", 0.0626, 0.8827, 0.638], ["O", 0.5736, 0.621, 0.8566], ["O", 0.029, 0.0376, 0.9244], ["Ca", 0.4246, 0.8589, 0.5313], ["O", 0.3455, 0.7256, 0.6262], ["Ta", 0.1102, 0.652, 0.509], ["O", 0.9801, 0.9507, 0.4831], ["Ta", 0.7532, 0.5991, 0.686], ["O", 0.8132, 0.827, 0.5756], ["O", 0.0368, 0.6171, 0.7725], ["Ta", 0.4028, 0.525, 0.7155], ["O", 0.5987, 0.5019, 0.586], ["O", 0.3725, 0.7316, 0.8713], ["O", 0.7741, 0.6792, 0.6348]]}, "structure_after_r2scan": {"lattice_angstrom": [[11.229, 0.0, 0.0], [0.0, 11.229, 0.0], [0.0, 0.0, 31.732]], "sites_fractional": [["Ge", 0.0255, 0.0232, 0.4363], ["Ge", 0.2258, 0.233, 0.4422], ["Ge", 0.9628, 0.4751, 0.4453], ["Ge", 0.2564, 0.7696, 0.4429], ["Ge", 0.4925, 0.9834, 0.4396], ["Ge", 0.7565, 0.2646, 0.4396], ["Ge", 0.5189, 0.5206, 0.4363], ["Ge", 0.7185, 0.7308, 0.4343], ["Ge", 0.3746, 0.1284, 0.3996], ["Ge", 0.3652, 0.6276, 0.3987], ["Ge", 0.8698, 0.1236, 0.3972], ["Ge", 0.8742, 0.6213, 0.3981], ["Si", 0.1187, 0.3805, 0.4019], ["Si", 0.1369, 0.8847, 0.3957], ["Si", 0.6283, 0.3797, 0.3953], ["Si", 0.6232, 0.8786, 0.3931], ["Si", 0.2555, 0.0049, 0.3528], ["Si", 0.2447, 0.4977, 0.3557], ["Si", 0.7502, 0.9994, 0.3527], ["Si", 0.7509, 0.5014, 0.3526], ["Ge", 0.0009, 0.2537, 0.3549], ["Ge", 0.0042, 0.7539, 0.3557], ["Ge", 0.501, 0.2523, 0.3544], ["Ge", 0.4961, 0.7487, 0.3531], ["Ge", 0.1264, 0.1236, 0.3096], ["Ge", 0.3736, 0.3764, 0.3096], ["Ge", 0.1264, 0.6236, 0.3096], ["Ge", 0.3736, 0.8764, 0.3096], ["Ge", 0.6264, 0.1236, 0.3096], ["Ge", 0.8736, 0.3764, 0.3096], ["Ge", 0.6264, 0.6236, 0.3096], ["Ge", 0.8736, 0.8764, 0.3096], ["Ge", 0.0014, 0.9986, 0.2644], ["Ge", 0.2486, 0.2514, 0.2644], ["Ge", 0.0014, 0.4986, 0.2644], ["Ge", 0.2486, 0.7514, 0.2644], ["Ge", 0.5014, 0.9986, 0.2644], ["Ge", 0.7486, 0.2514, 0.2644], ["Ge", 0.5014, 0.4986, 0.2644], ["Ge", 0.7486, 0.7514, 0.2644], ["Ge", 0.3736, 0.1236, 0.2202], ["Ge", 0.3736, 0.6236, 0.2202], ["Ge", 0.8736, 0.1236, 0.2202], ["Ge", 0.8736, 0.6236, 0.2202], ["Si", 0.1264, 0.3764, 0.2202], ["Si", 0.1264, 0.8764, 0.2202], ["Si", 0.6264, 0.3764, 0.2202], ["Si", 0.6264, 0.8764, 0.2202], ["Si", 0.2486, 0.9986, 0.1769], ["Si", 0.2486, 0.4986, 0.1769], ["Si", 0.7486, 0.9986, 0.1769], ["Si", 0.7486, 0.4986, 0.1769], ["Ge", 0.0014, 0.2514, 0.1769], ["Ge", 0.0014, 0.7514, 0.1769], ["Ge", 0.5014, 0.2514, 0.1769], ["Ge", 0.5014, 0.7514, 0.1769], ["Ge", 0.1264, 0.1236, 0.1327], ["Ge", 0.3736, 0.3764, 0.1327], ["Ge", 0.1264, 0.6236, 0.1327], ["Ge", 0.3736, 0.8764, 0.1327], ["Ge", 0.6264, 0.1236, 0.1327], ["Ge", 0.8736, 0.3764, 0.1327], ["Ge", 0.6264, 0.6236, 0.1327], ["Ge", 0.8736, 0.8764, 0.1327], ["Ge", 0.0075, 0.9931, 0.084], ["Ge", 0.2547, 0.246, 0.0878], ["Ge", 0.0026, 0.4993, 0.0892], ["Ge", 0.2521, 0.7472, 0.0848], ["Ge", 0.4959, 0.0007, 0.0893], ["Ge", 0.7539, 0.2462, 0.0889], ["Ge", 0.5022, 0.4977, 0.0865], ["Ge", 0.749, 0.7496, 0.0871], ["Ge", 0.3455, 0.0919, 0.0429], ["Ge", 0.3688, 0.6103, 0.0384], ["Ge", 0.8703, 0.1142, 0.0417], ["Ge", 0.869, 0.6133, 0.0444], ["Si", 0.1298, 0.3769, 0.0465], ["Si", 0.1363, 0.8705, 0.0362], ["Si", 0.6283, 0.3679, 0.0458], ["Si", 0.6185, 0.8744, 0.0459], ["Si", 0.2447, 0.9151, 0.9722], ["Si", 0.2178, 0.5057, 0.996], ["Si", 0.7096, 0.0197, 0.0043], ["Si", 0.7729, 0.4642, 0.004], ["Ge", 0.9834, 0.2715, 0.0065], ["Ge", 0.0173, 0.7158, 0.002], ["Ge", 0.5045, 0.2151, 0.0153], ["Ge", 0.4811, 0.7649, 0.0007], ["Ta", 0.7482, 0.0095, 0.9022], ["Ta", 0.4649, 0.6028, 0.6001], ["O", 0.1448, 0.962, 0.7433], ["O", 0.2434, 0.9073, 0.569], ["O", 0.1979, 0.4992, 0.5082], ["O", 0.6983, 0.9477, 0.7347], ["Ta", 0.0877, 0.9909, 0.8003], ["Ta", 0.7386, 0.6537, 0.8344], ["O", 0.4861, 0.3637, 0.7201], ["Ta", 0.2593, 0.8436, 0.8676], ["Ta", 0.3955, 0.5685, 0.8344], ["O", 0.7177, 0.4542, 0.8858], ["Ta", 0.8213, 0.8479, 0.7514], ["Ca", 0.9188, 0.6554, 0.5918], ["O", 0.2497, 0.8812, 0.6635], ["O", 0.6123, 0.9626, 0.5704], ["O", 0.5499, 0.322, 0.6313], ["O", 0.6804, 0.2058, 0.4841], ["O", 0.6111, 0.5485, 0.7148], ["O", 0.6077, 0.326, 0.8147], ["O", 0.848, 0.4641, 0.582], ["O", 0.2663, 0.1784, 0.7118], ["O", 0.0627, 0.0691, 0.6659], ["Ta", 0.6398, 0.8333, 0.6044], ["Ta", 0.0885, 0.8744, 0.6938], ["O", 0.7231, 0.1397, 0.6691], ["O", 0.4527, 0.5179, 0.7789], ["O", 0.8655, 0.3587, 0.4616], ["Ta", 0.4455, 0.1102, 0.8746], ["O", 0.4599, 0.919, 0.7159], ["O", 0.361, 0.9637, 0.8869], ["Ta", 0.0149, 0.2508, 0.8175], ["O", 0.9583, 0.8766, 0.7875], ["O", 0.9209, 0.9069, 0.7049], ["O", 0.2708, 0.1851, 0.6208], ["O", 0.7523, 0.8052, 0.4834], ["O", 0.7311, 0.7011, 0.8925], ["O", 0.3607, 0.4349, 0.8641], ["O", 0.3765, 0.3472, 0.5719], ["Ta", 0.3861, 0.3561, 0.922], ["O", 0.5467, 0.714, 0.9523], ["Ta", 0.8593, 0.8756, 0.5185], ["O", 0.7755, 0.1698, 0.8967], ["O", 0.2925, 0.2831, 0.4896], ["O", 0.3886, 0.8743, 0.4566], ["O", 0.3687, 0.5707, 0.5553], ["Ta", 0.6156, 0.2595, 0.6866], ["Ca", 0.8781, 0.0136, 0.6448], ["O", 0.5274, 0.7424, 0.5692], ["O", 0.8618, 0.9054, 0.8776], ["O", 0.7999, 0.0326, 0.535], ["O", 0.0949, 0.7448, 0.866], ["Ca", 0.3571, 0.0629, 0.7576], ["O", 0.4099, 0.5097, 0.6516], ["O", 0.4327, 0.1194, 0.8198], ["O", 0.5417, 0.2517, 0.8898], ["Ta", 0.0079, 0.8559, 0.9045], ["O", 0.7104, 0.9102, 0.6536], ["O", 0.1298, 0.6664, 0.5742], ["O", 0.8728, 0.3723, 0.9862], ["O", 0.4685, 0.4577, 0.4849], ["O", 0.9238, 0.503, 0.6976], ["O", 0.7173, 0.539, 0.9652], ["O", 0.1571, 0.1467, 0.7995], ["O", 0.1864, 0.8435, 0.9303], ["Ta", 0.4324, 0.2163, 0.6057], ["O", 0.5434, 0.7112, 0.6465], ["O", 0.5602, 0.1386, 0.7266], ["O", 0.977, 0.7585, 0.529], ["O", 0.7522, 0.9634, 0.9586], ["Ta", 0.5911, 0.0042, 0.6876], ["O", 0.1101, 0.6738, 0.4487], ["O", 0.2644, 0.4382, 0.953], ["O", 0.9027, 0.6283, 0.8376], ["Ta", 0.6219, 0.5959, 0.9208], ["O", 0.8504, 0.3003, 0.8318], ["O", 0.2395, 0.4811, 0.7204], ["O", 0.7346, 0.401, 0.6582], ["O", 0.5957, 0.0082, 0.8818], ["O", 0.3944, 0.6838, 0.7141], ["Ta", 0.7066, 0.3074, 0.8631], ["O", 0.0919, 0.3423, 0.6748], ["Ta", 0.6093, 0.4254, 0.7663], ["Ta", 0.0657, 0.451, 0.7234], ["Ta", 0.1865, 0.8, 0.6046], ["Ta", 0.0677, 0.5852, 0.8245], ["O", 0.6147, 0.1201, 0.99], ["Ta", 0.3405, 0.4223, 0.5201], ["Ta", 0.1208, 0.1281, 0.92], ["O", 0.3083, 0.2055, 0.8982], ["O", 0.4992, 0.4799, 0.9272], ["O", 0.962, 0.766, 0.9507], ["O", 0.4955, 0.131, 0.6555], ["O", 0.1207, 0.1277, 0.4614], ["O", 0.2375, 0.0521, 0.9564], ["O", 0.7152, 0.5333, 0.7913], ["O", 0.2499, 0.7523, 0.4999], ["O", 0.73, 0.7901, 0.8031], ["O", 0.4981, 0.9196, 0.6391], ["Ta", 0.1691, 0.1947, 0.6683], ["O", 0.9467, 0.098, 0.8077], ["O", 0.2379, 0.6021, 0.8154], ["Ta", 0.4075, 0.8049, 0.6721], ["O", 0.8059, 0.6982, 0.7272], ["O", 0.7095, 0.3304, 0.7336], ["O", 0.1105, 0.9755, 0.8668], ["O", 0.2446, 0.8944, 0.8118], ["O", 0.0995, 0.7209, 0.7039], ["O", 0.0642, 0.4293, 0.8378], ["Ta", 0.6476, 0.1083, 0.532], ["Ta", 0.7129, 0.3928, 0.5977], ["O", 0.4836, 0.1366, 0.5589], ["O", 0.441, 0.276, 0.9685], ["O", 0.38, 0.8697, 0.9779], ["O", 0.6992, 0.2419, 0.5694], ["O", 0.0657, 0.2174, 0.8735], ["O", 0.5515, 0.0101, 0.4915], ["O", 0.6154, 0.6307, 0.4571], ["O", 0.0315, 0.3304, 0.7609], ["O", 0.063, 0.2346, 0.9588], ["O", 0.1206, 0.6051, 0.9823], ["O", 0.9748, 0.5433, 0.4953], ["O", 0.0364, 0.848, 0.6299], ["O", 0.5623, 0.6037, 0.854], ["O", 0.0043, 0.0112, 0.9343], ["Ca", 0.4102, 0.8757, 0.5288], ["O", 0.3295, 0.7149, 0.6232], ["Ta", 0.107, 0.6471, 0.508], ["O", 0.9615, 0.9492, 0.4799], ["Ta", 0.7656, 0.5666, 0.6896], ["O", 0.7927, 0.8154, 0.5757], ["O", 0.042, 0.5706, 0.7677], ["Ta", 0.3997, 0.5149, 0.7098], ["O", 0.5988, 0.5089, 0.5833], ["O", 0.3631, 0.7145, 0.8679], ["O", 0.7705, 0.6498, 0.6414]]}, "definitions": "The barrier for holes is the channel's valence edge less the insulator's, and that for electrons is the insulator's conduction edge less the channel's. By our own rule, the glass's valence edge passes over one filled level for every 20 anions, which in oxides usually puts it 0.2 to 0.7 eV under the highest, and with nitrogen can put it further. Its conduction edge passes over up to as many empty levels that are spread over fewer than ten atoms.", "run_times": ["r²SCAN and HSE06 on the channel's crystal in our DFT code (8 atoms): 227 s on 16 vCPUs (AMD EPYC).", "melt, quench and vibrations of the glass with PET-MAD, 6 runs (97 atoms): 1,862 to 2,019 s each on 4 vCPUs (AMD EPYC).", "r²SCAN relaxation of the glass in our DFT code, 6 runs (97 atoms): 222 to 972 s each on 16 vCPUs (Intel Xeon).", "levels of the glass in our DFT code, once with HSE06 and twice with dielectric-dependent PBE0, 6 runs (97 atoms): 283 to 725 s each on 16 vCPUs (Intel Xeon).", "melt and quench of the insulator on the channel with PET-MAD, 10 runs (224 atoms): 659 to 1,259 s each on 16 vCPUs (AMD EPYC, Intel Xeon).", "r²SCAN relaxation of the stack in our DFT code, 10 runs (224 atoms): 256 to 827 s each on 16 vCPUs (AMD EPYC, Intel Xeon)."]}